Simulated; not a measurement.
{"formula": "Rb3Ce2PuTe6", "space_group": "C2/m", "property": "relaxed structure and formation energy", "method": {"name": "r²SCAN+rVV10", "program": "dft", "known_error": "On compounds of Pa to Cm in our tests, with or without rVV10, it missed over 50 measured formation enthalpies by 0.07 to 0.08 eV per atom and 147 volumes by 2.2% on average."}, "notes": ["A learned potential took the relaxation's first steps, and DFT finished it. No distortion of lower symmetry was looked for, except any that an order of spins or orbitals brings, so the crystal may be unstable against one.", "The values with spin–orbit coupling rest on a further run, with no atom moved and the spins started along c. All the others leave it out. With Pa to Cm we haven't tested the coupling's effect on the formation energy against measurement, and it can differ much between functionals and between programs.", "The hull is built from a list of measured and predicted phases of these elements, in the same method. Most of those were relaxed by a learned potential and then loosely by DFT, which in a few left the potential's cell as it was.", "In our tests the cohesive energies of Th to Cm missed by up to 1 eV per atom.", "The density takes Pu's mass number as 244.", "A label such as Rb1 counts that element's sites, in the structure's order.", "The formation energy is relative to bcc Rb, fcc Ce, distorted δ-Pu (not its usual form, antiferromagnetic in r²SCAN+rVV10, unlike the real metal) and trigonal Te.", "Our list of phases has no other structure of this formula, so none was compared.", "r²SCAN leaves the 4f electron of trivalent Ce at the Fermi level, which can make an insulator a metal. A partly filled 4f shell has several states in r²SCAN, and a calculation can end in one that is up to 0.1 eV per atom above the lowest.", "A partly filled 5f shell has several states in r²SCAN, and a calculation can end in one that is up to 0.1 eV per atom above the lowest, with another gap and another ranking of the magnetic orders.", "The moments on plutonium are the spins alone, without the orbital moment, which opposes the spin and is usually as large or larger. The real moments on plutonium, and their order, may be quite different, or they may vanish. With five 5f electrons plutonium's real moment is about 1 μB at most, and with six it is zero, so a larger spin here doesn't mean a larger real moment.", "Plutonium has no stable isotope, so this crystal is radioactive.", "Beside the open 4f shell of trivalent Ce, Eu or Yb, the gap in r²SCAN+rVV10 usually opens at the 4f levels, and was 4 to 8 times too narrow in our tests on five oxides.", "r²SCAN+rVV10 can choose the wrong magnetic order, or give one to a crystal that really has none.", "The moment on Ce is the spin alone, without the orbital moment, which opposes the spin and is usually larger."], "caution": "Some of these results are doubtful; see the notes after them.", "structure": {"cell": {"a": 8.04, "b": 14.003, "c": 8.813, "beta": 107.84}, "sites": [["Rb", "2a", 0, 0, 0], ["Rb", "4g", 0, 0.3322, 0], ["Ce", "4h", 0, 0.1664, 0.5], ["Pu", "2d", 0, 0.5, 0.5], ["Te", "4i", 0.2397, 0, 0.7071], ["Te", "8j", 0.2331, 0.3348, 0.7064]], "relaxed_in": "r²SCAN+rVV10", "before_relaxation": {"source": "a calculated one from the Alexandria database", "space_group": "C2/m", "cell": {"a": 8.097, "b": 14.026, "c": 8.921, "beta": 107.6}, "sites": [["Rb", "2a", 0, 0, 0], ["Rb", "4g", 0, 0.3334, 0], ["Ce", "4h", 0, 0.1666, 0.5], ["Pu", "2d", 0, 0.5, 0.5], ["Te", "4i", 0.2331, 0, 0.7024], ["Te", "8j", 0.2346, 0.3328, 0.7022]]}}, "values": {"formation_energy_eV_per_atom": -1.595, "energy_above_hull_meV_per_atom": 0, "cohesive_energy_eV_per_atom": 4.09, "band_gap_eV": 0.45, "gap_is_direct": false, "least_direct_gap_eV": 0.92, "density_g_per_cm3": 5.44, "volume_Å3_per_atom": 39.35, "magnetic_order": "ferrimagnetic", "kind_of_order_is_decided_in_this_method": false, "net_moment_μB_per_formula_unit": 3.0, "formation_energy_with_spin_orbit_eV_per_atom": -1.58, "band_gap_with_spin_orbit_eV": 0.56, "dimensions_of_bonding": 3, "is_polar": false, "nearest_neighbours_Å": {"Pu–Te": 3.17, "Ce–Te": 3.21, "Rb–Te": 3.63}, "neighbours": {"Rb1": "6 Te (4 at 3.64 and 2 at 3.66 Å) [RbTe₆ octahedron, angles 79 to 101°]", "Rb2": "6 Te (2 at 3.63, 2 at 3.64 and 2 at 3.66 Å) [RbTe₆ octahedron, angles 78 to 101°]", "Ce": "6 Te at 3.21 Å [CeTe₆ octahedron, angles 85 to 94°]", "Pu": "6 Te (2 at 3.17 and 4 at 3.18 Å) [PuTe₆ octahedron, angles 86 to 94°]", "Te1": "1 Pu at 3.17 Å, 2 Ce at 3.21 Å and 3 Rb (2 at 3.64 and 1 at 3.66 Å)", "Te2": "1 Pu at 3.18 Å, 2 Ce at 3.21 Å and 3 Rb (1 at 3.63, 1 at 3.64 and 1 at 3.66 Å)"}, "lowest_mixture_of_other_formulas": [{"formula": "RbCeTe2", "space_group": "R-3m", "share_of_atoms": 0.667, "formation_energy_eV_per_atom": -1.664, "structure_is_from": "the Materials Project"}, {"formula": "RbPuTe2", "space_group": "R-3m", "share_of_atoms": 0.333, "formation_energy_eV_per_atom": -1.453, "structure_is_by_analogy": true}], "energy_above_that_mixture_meV_per_atom": -1}, "notes_on_the_results": {"notes": ["Through its 6 Te, Ce shares edges with 3 Ce and 3 Pu. Through its 6 Te, Pu shares edges with 6 Ce. That count leaves out Rb.", "The magnetic order is undecided, since the lowest states are too close to rank with confidence.", "The band gap runs from the top of the valence bands at the zone-boundary point k = (0, 0, 0.5) in the minority spin to the bottom of the conduction bands at the zone-boundary point k = (0, 1, 0.5) in the other. The least direct gap within one spin lies at Γ. Here k is in the reciprocal axes of the conventional cell.", "Spin–orbit coupling changes the gap by at most a third, and on average narrows the direct gaps by under a third of the least one, so the bands are taken not to be inverted by it."]}, "run_times": {"relaxation_and_ground_state": ["The learned potential PET-OMat, first guess at the structure, which DFT may not use (12 atoms): 9 s on 4 vCPUs (AMD EPYC).", "r²SCAN+rVV10 single point, 7 runs (12 atoms, spin-polarised): from 3.2 min (24 k-points, light settings) to 14 min (3×3×3 k-mesh) on 4 vCPUs (Intel Xeon), summing to 48 min.", "r²SCAN+rVV10 single point, 12 runs (spin-polarised): from 72 s (24 atoms, 12 k-points, light settings) to 26 min (12 atoms, 128 k-points) on 16 vCPUs, summing to 1.7 h.", "r²SCAN+rVV10 relaxation, 4 runs (12 atoms, spin-polarised): from 4.6 min (100 k-points, 4 steps) to 21 min (45 k-points, 5 steps) on 16 vCPUs (Intel Xeon), summing to 41 min.", "r²SCAN+rVV10 relaxation, 4 runs (spin-polarised): from 9.4 min (12 atoms, 100 k-points, 2 steps) to 29 min (24 atoms, 50 k-points, 4 steps) on 32 vCPUs (Intel Xeon), summing to 68 min.", "r²SCAN+rVV10 single point, with its SCF unconverged (24 atoms, 18 k-points, spin-polarised, light settings): 9.1 min on 16 vCPUs (Intel Xeon).", "r²SCAN+rVV10 relaxation, with its SCF unconverged, 5 runs (spin-polarised): from 4.5 min (12 atoms, 100 k-points) to 12 min (24 atoms, 50 k-points) on 16 vCPUs (Intel Xeon), summing to 36 min.", "r²SCAN+rVV10 single point with band energies, 3 runs (12 atoms, spin-polarised): from 95 s (3×3×3 k-mesh, bands at 15 k-points) to 4.1 min (100 k-points, bands at 98 k-points) on 16 vCPUs (Intel Xeon), summing to 8.8 min.", "r²SCAN+rVV10+SOC single point with band energies, with its SCF unconverged, 2 runs (12 atoms, 3×3×3 k-mesh): 29 min (bands at 15 k-points) and 39 min (with a search for the band edges over many further k-points) on 16 vCPUs (Intel Xeon).", "r²SCAN+rVV10+SOC single point with band energies, 2 runs (12 atoms, 3×3×3 k-mesh): 16 min (bands at 15 k-points) and 44 min (with a search for the band edges over many further k-points) on 16 vCPUs (Intel Xeon).", "Together these used 127 vCPU-hours."]}}